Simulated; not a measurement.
{"formula": "BaAgSbSe3", "space_group": "P2_1/m", "property": "refractive index and optical absorption", "method": {"name": "r²SCAN+rVV10 by independent particles, moved to HSE06's gap, without excitons, local fields, phonons or spin–orbit coupling", "program": "dft", "known_error": "In our tests on 54 crystals with direct gaps over 1.2 eV, it missed the refractive index measured below the gap by 3% on average, while Abbe numbers were about a quarter too high, and absorption near the edge was often only half the measured."}, "notes": ["If p, d or f levels of Sb form a band edge, spin–orbit coupling mixes them, which can brighten a weak or forbidden transition, though not one that parity forbids, and can shrink the spread between polarisations.", "The onsets share the error of HSE06's gap. In our tests on 80 compounds of Cu or Ag, HSE06 missed the measured gap by 0.35 eV on average, and was usually too narrow.", "Coordinates of k are in the reciprocal axes of the conventional cell.", "The remaining notes are on the crystal's structure and ground state.", "r²SCAN+rVV10 puts Cu's and Ag's filled d levels too high, so such a compound's gap is typically 0.6 to 1.1 eV too narrow, and can close."], "caution": "Some of these results are doubtful; see the notes after them.", "structure": {"cell": {"a": 8.476, "b": 4.279, "c": 9.525, "beta": 106.27}, "sites": [["Ag", "2e", 0.0849, 0.25, 0.0901], ["Ba", "2e", 0.2125, 0.25, 0.7607], ["Sb", "2e", 0.6812, 0.25, 0.6463], ["Se", "2e", 0.0992, 0.25, 0.3807], ["Se", "2e", 0.5499, 0.25, 0.3465], ["Se", "2e", 0.7446, 0.25, 0.9718]], "relaxed_in": "r²SCAN+rVV10", "starting_structure": "a calculated one from the Alexandria database"}, "values": {"refractive_index_at_long_wavelengths": 3.13, "electronic_permittivity": 9.83, "refractive_index_at_589_nm": 3.77, "refractive_index_at_589_nm_by_polarisation": {"at 19° from a": 3.58, "at 35° from c": 3.69, "along b": 4.04}, "birefringence_at_long_wavelengths": 0.206, "birefringence_at_589_nm": 0.465, "abbe_number": null, "onset_of_direct_absorption_at_1_per_μm_eV": 1.53, "onset_above_band_gap_eV": 0.23, "onset_of_direct_absorption_at_10_per_μm_eV": 2.37, "direct_absorption_at_589_nm_per_μm": 3.3, "efficiency_of_an_ideal_solar_cell_0.5_μm_thick_by_direct_absorption_percent": 24.2}, "ground_state": {"method": "r²SCAN+rVV10", "program": "dft", "energy_above_hull_meV_per_atom": 39, "magnetic_order": "none"}, "notes_on_the_results": {"notes": ["Every transition is moved up by 0.42 eV, which makes the least direct gap 1.40 eV, as in HSE06. The band gap in HSE06 is 1.30 eV, and without phonons nothing is absorbed between the two.", "The transition across r²SCAN+rVV10's least direct gap, at the zone-boundary point k = (0.5, 0, −0.5), is forbidden or nearly so: its Kane energy 2|p|²/m is under 0.01 eV. The first transition at that point whose mean Kane energy is 1 eV or more lies 0.99 eV higher.", "Some polarisation reaches 1 per μm at 1.48 eV, and at 2.13 eV all of them do, a spread of 0.66 eV. The first polarisation lies along b and the last perpendicular to the ab plane, 90° apart.", "Up to 8 eV, the mean ε₂, smoothed by 0.1 eV, has a peak of 16 at 3.9 eV.", "Light of 589 nm lies above the direct gap, so the index there is the real part of a complex one, which we haven't tested and which can change fast with the wavelength. The mean index rises by 0.5309 from 656 to 486 nm, for an Abbe number of 5.2, which doesn't count, since the crystal absorbs at or near those wavelengths.", "Sunlight (AM1.5G) offers 35.9 mA/cm² above the band gap of 1.30 eV, of which a film 500 nm thick on a mirror, with no reflection at its front, absorbs 26.5 by direct transitions. With only the radiative loss of a perfect absorber with that gap, a film's efficiency would be 24.2%.", "Spin–orbit coupling, which is left out, narrows the least direct gap by 0.09 eV, and may move the onsets by as much.", "The remaining notes are on the crystal's structure and ground state.", "Another structure of this formula, one built by analogy with a form of BaAgSbS₃, in space group C2/c, lies 33 meV per atom below the crystal."]}, "run_times": {"this_property": ["HSE06 single point with band energies (12 atoms, 48 k-points, bands at 6 k-points): 35 s on 16 vCPUs (AMD EPYC).", "HSE06 single point (12 atoms, 48 k-points): 29 s on 16 vCPUs (AMD EPYC).", "r²SCAN+rVV10 single point with independent-particle optics (12 atoms, 100 k-points, 50-point k-mesh for the optics, 162 bands, k·p interpolation between the k-points): 36 s on 16 vCPUs (Intel Xeon).", "r²SCAN+rVV10 single point with independent-particle optics (12 atoms, 100 k-points, 1 k-point for the optics, 29 empty bands): 28 s on 16 vCPUs (Intel Xeon).", "Together these used 34 vCPU-minutes."]}}